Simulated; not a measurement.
{"series": "Core levels of the products of the adsorption of the carboxylic acids, RCOOH, on bare cubic TaN(100), distorted", "what_changes": "the group R", "about": "These values are gathered from the members' own records, and the series may have further members that aren't given here. A pair of members is compared in the methods that have both. The methods disagree on it if two put it in opposite orders, each by more than any stated margin, and it's otherwise too close to tell if one is within that margin. Signs are counted likewise. A percentage is null where the mean size is within the margin. Agreement between methods doesn't show that they're right.", "quantities": [{"quantity": "O 1s binding energy from the Fermi level, in eV", "methods_and_checks": ["Plane-wave PAW DFT in VASP 6.6.1, as the difference of total energies with and without a core hole, corrected on a surface for the hole's periodic images. Each functional takes the same structure, which r²SCAN+rVV10 in our DFT code relaxed, mostly from a learned potential's proposal. Each element's binding energies are tied to one measured line, so the functionals' agreement on their size shows little, and it's their changes between members that test them. The runs have a frozen core, and on our test molecules r²SCAN's 2p shifts of Al, Si, P and S were on average 6 to 7% larger than all-electron PySCF's, by up to 0.6 eV, and some metals' were off by as large a share or more. A small shift whose initial- and final-state parts nearly cancel can be off by a larger one. A member with unlike atoms of an element gives the sort that its note names. Unless the quantity names an element, that atom can be of another element from one member to the next, as the one that binds comes first. Outside metals each face has its own zero, its vacuum level, so a change of binding energy between faces includes that of their potentials, and spectra wouldn't show it as it stands. Members can differ in their site and coverage, and their own records have the known errors."], "members": [{"member": "HCOOH", "note": "1s of O in CHO2, bonded to C, and to Ta of the surface; its own record has a doubt; its sort is unchecked against measurements. Here the slab is probably too thin or too distorted, so Ta's lines may be off by 0.8 eV, which can be most of a shift, and others are less sure.", "r²SCAN": 532.63, "RPBE": 532.48, "PBEsol": 532.59}, {"member": "AcOH", "note": "1s of O in C2H3O, bonded to C, and to Ta of the surface; its own record has a doubt; its sort is unchecked against measurements. Here the slab is probably too thin or too distorted, so Ta's lines may be off by 0.8 eV, which can be most of a shift, and others are less sure.", "r²SCAN": 531.53, "RPBE": 531.49, "PBEsol": 531.62}, {"member": "EtCOOH", "note": "1s of O in C3H5O2, bonded to C, and to Ta of the surface; its own record has a doubt; its sort is unchecked against measurements. Here the slab is probably too thin or too distorted, so Ta's lines may be off by 0.8 eV, which can be most of a shift, and others are less sure.", "r²SCAN": 532.52, "RPBE": 532.38, "PBEsol": 532.49}], "agreement": {"margin": 0.1, "all methods": {"on_each_member's_sign": {"agree": 3, "disagree": 0}, "on_each_pair's_order": {"agree": 2, "disagree": 0, "too_close_to_tell": 1}}, "RPBE against r²SCAN": {"on_each_member's_sign": {"agree": 3, "disagree": 0}, "on_each_pair's_order": {"agree": 2, "disagree": 0, "too_close_to_tell": 1}, "mean_difference": -0.11, "mean_absolute_difference_as_percent_of_the_mean_size": 0.0, "mean_absolute_difference_in_changes_between_members_as_percent_of_their_mean_size": 10.0}, "PBEsol against r²SCAN": {"on_each_member's_sign": {"agree": 3, "disagree": 0}, "on_each_pair's_order": {"agree": 2, "disagree": 0, "too_close_to_tell": 1}, "mean_difference": 0.00667, "mean_absolute_difference_as_percent_of_the_mean_size": 0.0, "mean_absolute_difference_in_changes_between_members_as_percent_of_their_mean_size": 11.8}}}, {"quantity": "shift of the named atom's line from the free molecule's, in eV", "methods_and_checks": ["Plane-wave PAW DFT in VASP 6.6.1, as the difference of total energies with and without a core hole, corrected on a surface for the hole's periodic images. Each functional takes the same structure, which r²SCAN+rVV10 in our DFT code relaxed, mostly from a learned potential's proposal. Each element's binding energies are tied to one measured line, so the functionals' agreement on their size shows little, and it's their changes between members that test them. The runs have a frozen core, and on our test molecules r²SCAN's 2p shifts of Al, Si, P and S were on average 6 to 7% larger than all-electron PySCF's, by up to 0.6 eV, and some metals' were off by as large a share or more. A small shift whose initial- and final-state parts nearly cancel can be off by a larger one. A member with unlike atoms of an element gives the sort that its note names. Unless the quantity names an element, that atom can be of another element from one member to the next, as the one that binds comes first. Outside metals each face has its own zero, its vacuum level, so a change of binding energy between faces includes that of their potentials, and spectra wouldn't show it as it stands. Members can differ in their site and coverage, and their own records have the known errors."], "members": [{"member": "HCOOH", "note": "1s of O in CHO2, bonded to C, and to Ta of the surface; counted from free HCOOH's O bonded to C; its own record has a doubt; its sort is unchecked against measurements. Here the slab is probably too thin or too distorted, so Ta's lines may be off by 0.8 eV, which can be most of a shift, and others are less sure.", "r²SCAN": -2.97, "RPBE": -3.13, "PBEsol": -2.88}, {"member": "AcOH", "note": "1s of O in C2H3O, bonded to C, and to Ta of the surface; counted from free AcOH's O bonded to C; its own record has a doubt; its sort is unchecked against measurements. Here the slab is probably too thin or too distorted, so Ta's lines may be off by 0.8 eV, which can be most of a shift, and others are less sure.", "r²SCAN": -3.38, "RPBE": -3.43, "PBEsol": -3.15}, {"member": "EtCOOH", "note": "1s of O in C3H5O2, bonded to C, and to Ta of the surface; counted from free EtCOOH's O bonded to C; its own record has a doubt; its sort is unchecked against measurements. Here the slab is probably too thin or too distorted, so Ta's lines may be off by 0.8 eV, which can be most of a shift, and others are less sure.", "r²SCAN": -2.26, "RPBE": -2.38, "PBEsol": -2.15}], "agreement": {"margin": 0.1, "all methods": {"on_each_member's_sign": {"agree": 3, "disagree": 0}, "on_each_pair's_order": {"agree": 3, "disagree": 0}}, "RPBE against r²SCAN": {"on_each_member's_sign": {"agree": 3, "disagree": 0}, "on_each_pair's_order": {"agree": 3, "disagree": 0}, "mean_difference": -0.11, "mean_absolute_difference_as_percent_of_the_mean_size": 3.8, "mean_absolute_difference_in_changes_between_members_as_percent_of_their_mean_size": 9.8}, "PBEsol against r²SCAN": {"on_each_member's_sign": {"agree": 3, "disagree": 0}, "on_each_pair's_order": {"agree": 3, "disagree": 0}, "mean_difference": 0.143, "mean_absolute_difference_as_percent_of_the_mean_size": 5.0, "mean_absolute_difference_in_changes_between_members_as_percent_of_their_mean_size": 12.5}}}, {"quantity": "C 1s binding energy from the Fermi level, in eV", "methods_and_checks": ["Plane-wave PAW DFT in VASP 6.6.1, as the difference of total energies with and without a core hole, corrected on a surface for the hole's periodic images. Each functional takes the same structure, which r²SCAN+rVV10 in our DFT code relaxed, mostly from a learned potential's proposal. Each element's binding energies are tied to one measured line, so the functionals' agreement on their size shows little, and it's their changes between members that test them. The runs have a frozen core, and on our test molecules r²SCAN's 2p shifts of Al, Si, P and S were on average 6 to 7% larger than all-electron PySCF's, by up to 0.6 eV, and some metals' were off by as large a share or more. A small shift whose initial- and final-state parts nearly cancel can be off by a larger one. A member with unlike atoms of an element gives the sort that its note names. Unless the quantity names an element, that atom can be of another element from one member to the next, as the one that binds comes first. Outside metals each face has its own zero, its vacuum level, so a change of binding energy between faces includes that of their potentials, and spectra wouldn't show it as it stands. Members can differ in their site and coverage, and their own records have the known errors."], "members": [{"member": "HCOOH", "note": "1s of C in CHO2, bonded to H and 2 O; its own record has a doubt; its sort is unchecked against measurements. Here the slab is probably too thin or too distorted, so Ta's lines may be off by 0.8 eV, which can be most of a shift, and others are less sure.", "r²SCAN": 287.56, "RPBE": 287.33, "PBEsol": 287.44}, {"member": "AcOH", "note": "1s of C in C2H3O, bonded to O and C, and to Ta of the surface; its own record has a doubt; its sort is unchecked against measurements. Here the slab is probably too thin or too distorted, so Ta's lines may be off by 0.8 eV, which can be most of a shift, and others are less sure.", "r²SCAN": 284.43, "RPBE": 284.38, "PBEsol": 284.6}, {"member": "EtCOOH", "note": "1s of C in C3H5O2, bonded to 2 O and C; its own record has a doubt; its sort is unchecked against measurements. Here the slab is probably too thin or too distorted, so Ta's lines may be off by 0.8 eV, which can be most of a shift, and others are less sure.", "r²SCAN": 287.63, "RPBE": 287.39, "PBEsol": 287.54}], "agreement": {"margin": 0.1, "all methods": {"on_each_member's_sign": {"agree": 3, "disagree": 0}, "on_each_pair's_order": {"agree": 2, "disagree": 0, "too_close_to_tell": 1}}, "RPBE against r²SCAN": {"on_each_member's_sign": {"agree": 3, "disagree": 0}, "on_each_pair's_order": {"agree": 2, "disagree": 0, "too_close_to_tell": 1}, "mean_difference": -0.173, "mean_absolute_difference_as_percent_of_the_mean_size": 0.1, "mean_absolute_difference_in_changes_between_members_as_percent_of_their_mean_size": 5.9}, "PBEsol against r²SCAN": {"on_each_member's_sign": {"agree": 3, "disagree": 0}, "on_each_pair's_order": {"agree": 2, "disagree": 0, "too_close_to_tell": 1}, "mean_difference": -0.0133, "mean_absolute_difference_as_percent_of_the_mean_size": 0.0, "mean_absolute_difference_in_changes_between_members_as_percent_of_their_mean_size": 9.1}}}, {"quantity": "shift from the substrate's own line, of a surface atom that the species has changed, in eV", "methods_and_checks": ["Plane-wave PAW DFT in VASP 6.6.1, as the difference of total energies with and without a core hole, corrected on a surface for the hole's periodic images. Each functional takes the same structure, which r²SCAN+rVV10 in our DFT code relaxed, mostly from a learned potential's proposal. Each element's binding energies are tied to one measured line, so the functionals' agreement on their size shows little, and it's their changes between members that test them. The runs have a frozen core, and on our test molecules r²SCAN's 2p shifts of Al, Si, P and S were on average 6 to 7% larger than all-electron PySCF's, by up to 0.6 eV, and some metals' were off by as large a share or more. A small shift whose initial- and final-state parts nearly cancel can be off by a larger one. A member with unlike atoms of an element gives the sort that its note names. Unless the quantity names an element, that atom can be of another element from one member to the next, as the one that binds comes first. Outside metals each face has its own zero, its vacuum level, so a change of binding energy between faces includes that of their potentials, and spectra wouldn't show it as it stands. Members can differ in their site and coverage, and their own records have the known errors."], "members": [{"member": "HCOOH", "note": "4f7/2 of surface Ta bonded to 5 N, and to O of the species; its own record has a doubt; its sort is unchecked against measurements. Here the slab is probably too thin or too distorted, so Ta's lines may be off by 0.8 eV, which can be most of a shift, and others are less sure.", "r²SCAN": 0.06, "RPBE": 0.0, "PBEsol": -0.03}, {"member": "AcOH", "note": "4f7/2 of surface Ta bonded to 5 N, and to O of the species; the mean of 1 at -0.14 and 1 at 0.42 in r²SCAN; its own record has a doubt; its sort is unchecked against measurements. Here the slab is probably too thin or too distorted, so Ta's lines may be off by 0.8 eV, which can be most of a shift, and others are less sure.", "r²SCAN": 0.14, "RPBE": 0.07, "PBEsol": 0.05}, {"member": "EtCOOH", "note": "4f7/2 of surface Ta bonded to 5 N, and to O of the species; its own record has a doubt; its sort is unchecked against measurements. Here the slab is probably too thin or too distorted, so Ta's lines may be off by 0.8 eV, which can be most of a shift, and others are less sure.", "r²SCAN": -0.09, "RPBE": -0.12, "PBEsol": -0.13}], "agreement": {"margin": 0.1, "all methods": {"on_each_member's_sign": {"agree": 0, "disagree": 0, "too_close_to_tell": 3}, "on_each_pair's_order": {"agree": 1, "disagree": 0, "too_close_to_tell": 2}}, "RPBE against r²SCAN": {"on_each_member's_sign": {"agree": 0, "disagree": 0, "too_close_to_tell": 3}, "on_each_pair's_order": {"agree": 2, "disagree": 0, "too_close_to_tell": 1}, "mean_difference": -0.0533, "mean_absolute_difference_as_percent_of_the_mean_size": null, "mean_absolute_difference_in_changes_between_members_as_percent_of_their_mean_size": 17.4}, "PBEsol against r²SCAN": {"on_each_member's_sign": {"agree": 0, "disagree": 0, "too_close_to_tell": 3}, "on_each_pair's_order": {"agree": 1, "disagree": 0, "too_close_to_tell": 2}, "mean_difference": -0.0733, "mean_absolute_difference_as_percent_of_the_mean_size": null, "mean_absolute_difference_in_changes_between_members_as_percent_of_their_mean_size": 21.7}}}]}